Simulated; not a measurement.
{"formula": "Y6CrGe2S14", "space_group": "P1", "property": "orbital make-up of the electronic states", "method": {"name": "r²SCAN, with Löwdin's projections of the states", "program": "our DFT code", "known_error": "In our tests on 61 crystals, our DFT code and VASP agreed within 0.05 eV on a centre and 1 point on a share nine times in ten, but another choice of orbitals often changes a share by 10 to 60% of itself, and typically moves a centre by 0.1 eV, or by 0.3 for an early metal's d and 0.7 for a metal's p."}, "notes": ["Our DFT code projects the states on free atoms' orbitals, made orthogonal by Löwdin's method, and our own script averages over energy, so counts and shares are approximate.", "A shell's centre is the mean energy of the middle 80% of its filled states, over all its element's atoms, and its marks are the means around their 10% and 90% points. Its count includes its share of the bonds, so a formally empty shell has one too.", "Energies are from the valence-band top, and states are counted down to −17 eV. A shell may have gaps between its marks, so its centre is a mean and needn't be a level. Weight in a distant band can pull a mark far out, and the centre too.", "The shares of the highest filled and the lowest empty state are means over any states that are degenerate with them. Those within 0.3 eV can differ, since a flatter band nearby can outweigh that state.", "The rest of the states lies in shells that aren't named, such as most elements' outer s, or in no orbital, as between the atoms. Most metals' empty p shells aren't projected on, so their neighbours' counts and shares take in part of that weight.", "The d shell of Y is wide enough to take in part of the neighbours' states, so its weight in the filled states can be too high.", "The remaining notes are on the crystal's structure and ground state.", "r²SCAN can choose the wrong magnetic order, or give one to a crystal that really has none."], "caution": "The crystal's structure or ground state is in some doubt; see the notes after the results.", "values": {"filled_shells": {"Y 4d": {"electrons_per_atom": 1.7, "centre_eV": null, "lower_mark_eV": null, "upper_mark_eV": -2.7}, "Cr 3d": {"electrons_per_atom": 4.8, "centre_eV": -2.42, "lower_mark_eV": -5.2, "upper_mark_eV": -0.6}, "Ge 4s": {"electrons_per_atom": 1.2, "centre_eV": -11.83, "lower_mark_eV": -16.0, "upper_mark_eV": -7.9}, "Ge 4p": {"electrons_per_atom": 2.2, "centre_eV": null, "lower_mark_eV": null, "upper_mark_eV": -4.2}, "S 3p": {"electrons_per_atom": 4.7, "centre_eV": -4.05, "lower_mark_eV": -6.2, "upper_mark_eV": -2.5}}, "shares_within_0.3_eV_of_the_valence_band_top_percent": {"Cr 3d": 55, "S 3p": 28, "Y 4d": 10, "the rest": 6}, "shares_within_0.3_eV_of_the_conduction_band_bottom_percent": {"Y 4d": 28, "S 3p": 25, "Cr 3d": 25, "Ge 4s": 11, "Ge 4p": 1, "the rest": 10}, "shares_of_the_highest_filled_state_percent": {"Cr 3d": 53, "S 3p": 30, "Y 4d": 11, "Ge 4s": 1, "the rest": 6}, "shares_of_the_lowest_empty_state_percent": {"Cr 3d": 39, "Y 4d": 26, "S 3p": 21, "Ge 4s": 4, "Ge 4p": 1, "the rest": 9}}, "structure": {"cell": {"a": 5.897, "b": 9.684, "c": 9.783, "alpha": 60.57, "beta": 89.49, "gamma": 89.98}, "sites": [["Y", "1a", 0, 0, 0], ["Y", "1a", 0.0007, 0.5028, 0.9211], ["Y", "1a", 0.492, 0.6438, 0.1419], ["Y", "1a", 0.4914, 0.7239, 0.5634], ["Y", "1a", 0.4941, 0.2177, 0.64], ["Y", "1a", 0.9953, 0.0859, 0.414], ["Cr", "1a", 0.8036, 0.865, 0.7743], ["Ge", "1a", 0.4229, 0.1938, 0.1124], ["Ge", "1a", 0.9138, 0.5305, 0.4463], ["S", "1a", 0.0387, 0.1076, 0.6816], ["S", "1a", 0.0411, 0.7663, 0.6316], ["S", "1a", 0.0559, 0.7067, 0.0396], ["S", "1a", 0.2629, 0.9568, 0.2553], ["S", "1a", 0.2636, 0.3434, 0.1999], ["S", "1a", 0.2673, 0.2852, 0.8769], ["S", "1a", 0.2864, 0.5266, 0.4508], ["S", "1a", 0.5565, 0.0167, 0.52], ["S", "1a", 0.5723, 0.9601, 0.923], ["S", "1a", 0.5731, 0.6222, 0.8788], ["S", "1a", 0.7563, 0.3838, 0.3554], ["S", "1a", 0.756, 0.7674, 0.3046], ["S", "1a", 0.7545, 0.4383, 0.6818], ["S", "1a", 0.7948, 0.1974, 0.1097]], "relaxed_in": "r²SCAN", "starting_structure": "a calculated one from the Materials Project"}, "ground_state": {"method": "r²SCAN", "program": "our DFT code", "energy_above_hull_meV_per_atom": 16, "magnetic_order": "antiferromagnetic"}, "notes_on_the_results": {"notes": ["Part of Y 4d lies far down, among the s bands, which pull its lower mark down to −13.5 eV, and can pull its centre too, which comes out at −5.21 eV, so neither is given as a value.", "Part of Ge 4p lies far down, among the s bands, which pull its lower mark down to −14.4 eV, and can pull its centre too, which comes out at −8.35 eV, so neither is given as a value.", "The remaining notes are on the crystal's structure and ground state.", "Without a U, the gap in r²SCAN of a compound with moments on an open d shell can be several times too narrow."]}, "run_times": {"this_property": ["Our DFT code, r²SCAN single point with density of states (46 atoms, 36 k-points, 252-point k-mesh for the density of states, spin-polarised): 16 min on 16 vCPUs (AMD EPYC)."]}}